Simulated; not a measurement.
{"series": "Loss of an alkene from X in GeX4, in the gas", "what_changes": "the ligand X", "about": "These values are gathered from the members' own records, and the series may have further members that aren't given here. A pair of members is compared in the methods that have both. The methods disagree on it if two put it in opposite orders, each by more than any stated margin, and it's otherwise too close to tell if one is within that margin. Signs are counted likewise. A percentage is null where the mean size is within the margin. Agreement between methods doesn't show that they're right.", "quantities": [{"quantity": "the reaction's enthalpy at 298 K, in kJ/mol", "methods_and_checks": ["Single points, in Gaussian bases, on PBE0-D3(BJ) structures, with shared vibrational and spin–orbit terms. CCSD(T) is in a triple-zeta basis, with MP2's correction to quadruple zeta. A member may never have been made. The check that follows covers only the members that are marked as within it. On 16 measured enthalpies of reductive elimination (of H2, CH4, SiH4 or a halogen, mostly from groups 13 and 14), ωB97M-V is off by a mean of 11 kJ/mol (3.7%), and passes the marks that were set beforehand."], "members": [{"member": "Ge(NHtBu)4 (X = NHtBu, tert-butylamido)", "ωB97M-V": 59.8, "PBE0-D3(BJ)": 63.6, "r²SCAN-D4": 54.5, "ωB97M(2)": 60.4}, {"member": "Ge(NEtMe)4 (X = NEtMe, ethylmethylamido)", "ωB97M-V": 84.6, "PBE0-D3(BJ)": 96.2, "r²SCAN-D4": 87.2, "ωB97M(2)": 85.3}, {"member": "Ge(NEt2)4 (X = NEt2, diethylamido)", "ωB97M-V": 74.3, "PBE0-D3(BJ)": 84.5, "r²SCAN-D4": 74.5, "ωB97M(2)": 73.7}, {"member": "Ge(NiPr2)4 (X = NiPr2, diisopropylamido)", "ωB97M-V": 17.1, "PBE0-D3(BJ)": 20.5, "r²SCAN-D4": 10.3, "ωB97M(2)": 17.4}, {"member": "Ge(OEt)4 (X = OEt, ethoxo)", "ωB97M-V": 58.1, "PBE0-D3(BJ)": 68.7, "r²SCAN-D4": 62.8, "ωB97M(2)": 58.3, "CCSD(T)": 52.8}, {"member": "Ge(OiPr)4 (X = OiPr, isopropoxo)", "ωB97M-V": 65.1, "PBE0-D3(BJ)": 71.2, "r²SCAN-D4": 67.1, "ωB97M(2)": 66.6}, {"member": "Ge(OtBu)4 (X = OtBu, tert-butoxo)", "ωB97M-V": 69.4, "PBE0-D3(BJ)": 69.2, "r²SCAN-D4": 66.7, "ωB97M(2)": 69.3}], "agreement": {"margin": 4.0, "all methods": {"on_each_member's_sign": {"agree": 7, "disagree": 0}, "on_each_pair's_order": {"agree": 17, "disagree": 0, "too_close_to_tell": 4}}, "PBE0-D3(BJ) against ωB97M-V": {"on_each_member's_sign": {"agree": 7, "disagree": 0}, "on_each_pair's_order": {"agree": 17, "disagree": 0, "too_close_to_tell": 4}, "mean_difference": 6.5, "mean_absolute_difference_as_percent_of_the_mean_size": 10.7, "mean_absolute_difference_in_changes_between_members_as_percent_of_their_mean_size": 23.0}, "r²SCAN-D4 against ωB97M-V": {"on_each_member's_sign": {"agree": 7, "disagree": 0}, "on_each_pair's_order": {"agree": 18, "disagree": 0, "too_close_to_tell": 3}, "mean_difference": -0.757, "mean_absolute_difference_as_percent_of_the_mean_size": 5.7, "mean_absolute_difference_in_changes_between_members_as_percent_of_their_mean_size": 22.5}, "ωB97M(2) against ωB97M-V": {"on_each_member's_sign": {"agree": 7, "disagree": 0}, "on_each_pair's_order": {"agree": 19, "disagree": 0, "too_close_to_tell": 2}, "mean_difference": 0.371, "mean_absolute_difference_as_percent_of_the_mean_size": 0.9, "mean_absolute_difference_in_changes_between_members_as_percent_of_their_mean_size": 3.4}}}, {"quantity": "the saddle point's enthalpy over the separate reactants at 298 K, in kJ/mol", "methods_and_checks": ["Single points, in Gaussian bases, on PBE0-D3(BJ) structures, with shared vibrational and spin–orbit terms. CCSD(T) is in a triple-zeta basis, with MP2's correction to quadruple zeta. A member may never have been made. The check that follows covers only the members that are marked as within it. A check on 9 measured activation energies (of β-hydride elimination from alkyls of B, Al and Ga, and of the decay of SiH4, Si2H6 and GeH4) missed its marks, as only 5 gave a saddle in PBE0. With ωB97M-V added for such saddles, 9 of the same cases give one, and ωB97M-V is off by a mean of 10 kJ/mol (6.3%), and most on Si2H6, whose saddle lies under its products. Its changes between like molecules are 83% off, and too few are clear for a verdict."], "members": [{"member": "Ge(NHtBu)4 (X = NHtBu, tert-butylamido)", "ωB97M-V": 265.9, "PBE0-D3(BJ)": 259.2, "r²SCAN-D4": 255.9, "ωB97M(2)": 268.9}, {"member": "Ge(NEtMe)4 (X = NEtMe, ethylmethylamido)", "ωB97M-V": 274.5, "PBE0-D3(BJ)": 269.1, "r²SCAN-D4": 263.8, "ωB97M(2)": 275.1}, {"member": "Ge(NEt2)4 (X = NEt2, diethylamido)", "ωB97M-V": 268.7, "PBE0-D3(BJ)": 263.5, "r²SCAN-D4": 258.6, "ωB97M(2)": 270.0}, {"member": "Ge(NiPr2)4 (X = NiPr2, diisopropylamido)", "ωB97M-V": 262.6, "PBE0-D3(BJ)": 257.0, "r²SCAN-D4": 250.5, "ωB97M(2)": 263.1}, {"member": "Ge(OEt)4 (X = OEt, ethoxo)", "ωB97M-V": 255.5, "PBE0-D3(BJ)": 251.2, "r²SCAN-D4": 236.2, "ωB97M(2)": 255.0, "CCSD(T)": 258.2}, {"member": "Ge(OiPr)4 (X = OiPr, isopropoxo)", "ωB97M-V": 244.3, "PBE0-D3(BJ)": 237.5, "r²SCAN-D4": 222.5, "ωB97M(2)": 244.2}, {"member": "Ge(OtBu)4 (X = OtBu, tert-butoxo)", "ωB97M-V": 229.6, "PBE0-D3(BJ)": 221.2, "r²SCAN-D4": 204.8, "ωB97M(2)": 230.6}], "agreement": {"margin": 4.0, "all methods": {"on_each_member's_sign": {"agree": 7, "disagree": 0}, "on_each_pair's_order": {"agree": 19, "disagree": 0, "too_close_to_tell": 2}}, "PBE0-D3(BJ) against ωB97M-V": {"on_each_member's_sign": {"agree": 7, "disagree": 0}, "on_each_pair's_order": {"agree": 19, "disagree": 0, "too_close_to_tell": 2}, "mean_difference": -6.06, "mean_absolute_difference_as_percent_of_the_mean_size": 2.4, "mean_absolute_difference_in_changes_between_members_as_percent_of_their_mean_size": 8.7}, "r²SCAN-D4 against ωB97M-V": {"on_each_member's_sign": {"agree": 7, "disagree": 0}, "on_each_pair's_order": {"agree": 19, "disagree": 0, "too_close_to_tell": 2}, "mean_difference": -15.5, "mean_absolute_difference_as_percent_of_the_mean_size": 6.0, "mean_absolute_difference_in_changes_between_members_as_percent_of_their_mean_size": 39.4}, "ωB97M(2) against ωB97M-V": {"on_each_member's_sign": {"agree": 7, "disagree": 0}, "on_each_pair's_order": {"agree": 19, "disagree": 0, "too_close_to_tell": 2}, "mean_difference": 0.829, "mean_absolute_difference_as_percent_of_the_mean_size": 0.4, "mean_absolute_difference_in_changes_between_members_as_percent_of_their_mean_size": 7.1}}}]}